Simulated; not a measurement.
{"formula": "Fe2CoB2", "space_group": "Immm", "property": "magnetic ground state among collinear orders", "method": {"name": "r²SCAN", "program": "dft", "known_error": "On metals of V to Ni other than oxides and halides in our tests, it told rightly whether a magnet has a net moment or is an antiferromagnet in 82 of 96, made strong magnets' net moments 14% too large on average, and gave moments to 13 of 22 that have no magnetic order. Its competing phases and elements may have used any of our builds. Put on one zero, their energies agreed within 0.13 meV per atom in nine of ten, but about one magnetic run in fifty ended in another state."}, "notes": ["The moments are spins alone, and a site's is that within a sphere whose radius is about 0.4 of its atom's shortest bond.", "Moments that are too large can reverse the polarisation's sign, as they do in iron.", "r²SCAN puts the magnetic metals Cr, Fe and Co too low in energy beside many of their compounds, so one that has been made can seem unstable, most of all where that element is among its competing phases.", "In our tests r²SCAN made most magnetic metals' net moments too large, a few by over half. A weak moment can be several times too large, and even a large one may not be real."], "caution": "Some of these results are doubtful; see the notes after them.", "values": {"magnetic_order": "ferromagnetic", "kind_of_order_is_decided_in_this_method": true, "net_moment_μB_per_formula_unit": 5.44, "magnetisation_T": 1.46, "site_moments_μB": {"Fe": 2.38, "Co": 1.05, "B": -0.09}, "spin_polarisation_at_fermi_level_percent": -61, "list_of_orders": [{"order": "parallel spins", "energy_meV_per_magnetic_atom": 0}, {"order": "spins opposed in half of the Co–Fe pairs at 2.47 Å, half at 2.55 Å and all of the Fe–Fe pairs at 2.62 Å (0.6 μB on Co)", "energy_meV_per_magnetic_atom": 83}, {"order": "spins opposed in none of the Co–Fe pairs at 2.47 Å, half at 2.55 Å and all of the Fe–Fe pairs at 2.62 Å", "energy_meV_per_magnetic_atom": 104}, {"order": "spins opposed in all of the Co–Fe pairs at 2.47 Å, none at 2.55 Å and none of the Fe–Fe pairs at 2.62 Å (0.3 μB on Co)", "energy_meV_per_magnetic_atom": 212}]}, "structure": {"cell": {"a": 3.057, "b": 4.369, "c": 6.496}, "sites": [["Fe", "4i", 0, 0, 0.2984], ["Co", "2b", 0, 0.5, 0.5], ["B", "4g", 0, 0.2987, 0]], "relaxed_in": "r²SCAN", "starting_structure": "a calculated one from the Alexandria database"}, "ground_state": {"method": "r²SCAN", "program": "dft", "energy_above_hull_meV_per_atom": 89}, "notes_on_the_results": {"notes": ["By their coarse meshes of k-points, the list's energies can be several meV off.", "The polarisation is averaged over about 0.1 eV, and is negative since it favours the minority spin.", "This is the lowest state found from 13 collinear starts. The list's distances and energies, per Fe or Co atom, are from rougher runs with fewer k-points, on the structure relaxed from parallel spins. With the two compared states relaxed and with the full k-points, the best other state of short period lies 82 meV per Fe or Co atom higher. An order that turns over less often, as with two layers up and two down, or unevenly, as with one spin in four, lies closer to parallel spins, at +63 meV per Fe or Co atom with the full k-points, but isn't counted as the best other state. The list leaves out further states, from +105 up."]}}